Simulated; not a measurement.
{"formula": "FeCoRhIr", "space_group": "Pmmm", "property": "relaxed structure and formation energy", "method": {"name": "r²SCAN", "program": "dft", "known_error": "On magnetic metals in our tests, it missed measured formation enthalpies by 0.08 eV per atom and volumes by 2% on average. Its competing phases and elements may have used any of our builds. Put on one zero, their energies agreed within 0.13 meV per atom in nine of ten, but about one magnetic run in fifty ended in another state."}, "notes": ["A learned potential took the relaxation's first steps, and DFT finished it. No distortion of lower symmetry was looked for, except any that an order of spins or orbitals brings, so the crystal may be unstable against one.", "The values with spin–orbit coupling rest on a further run, with no atom moved and the spins started along c. All the others leave it out.", "The hull is built from a list of measured and predicted phases of these elements, in the same method. Most of those were relaxed by a learned potential and then loosely by DFT, which in a few left the potential's cell as it was.", "In our tests the cohesive energies of 22 transition metals missed by 0.4 eV per atom on average, and a compound carries its elements' errors in proportion.", "The states at the Fermi level are averaged over about 0.1 eV.", "Our list of phases has no other structure of this formula, so none was compared.", "r²SCAN puts the magnetic metals Cr, Fe and Co too low in energy beside many of their compounds, so one that has been made can seem unstable, most of all where that element is among its competing phases. In our tests, the formation energies of CoSb, Co₂P, Zr₂Co, HfCo₂, FeGe, FeSi and Cr₃Si lay about 0.1 to 0.2 eV per atom above measured ones, but those of Pt's alloys with Cr or Fe (CrPt₃, FePt, FePt₃ and Fe₃Pt) lay about as far below.", "r²SCAN can give a metal moments that are too large, or that the real one lacks, and can choose the wrong order."], "caution": "Some of these results are doubtful; see the notes after them.", "values": {"formation_energy_eV_per_atom": -0.06, "energy_above_hull_meV_per_atom": 67, "cohesive_energy_eV_per_atom": 5.55, "band_gap_eV": 0.0, "states_at_fermi_level_per_eV_per_atom": 0.56, "unenhanced_sommerfeld_coefficient_mJ_per_K2_per_mol_of_atoms": 1.33, "density_g_per_cm3": 13.08, "volume_Å3_per_atom": 13.01, "magnetic_order": "antiferromagnetic", "kind_of_order_is_decided_in_this_method": true, "net_moment_μB_per_formula_unit": 0.0, "formation_energy_with_spin_orbit_eV_per_atom": -0.059, "band_gap_with_spin_orbit_eV": 0.0, "states_at_fermi_level_with_spin_orbit_per_eV_per_atom": 0.59, "dimensions_of_bonding": 3, "is_polar": false, "nearest_neighbours_Å": {"Co–Rh": 2.59, "Fe–Ir": 2.59}, "neighbours": {"Fe": "4 Ir at 2.59 Å, 4 Rh at 2.59 Å and 4 Co at 2.76 Å [cuboctahedron]", "Co": "4 Rh at 2.59 Å, 4 Ir at 2.59 Å and 4 Fe at 2.76 Å [cuboctahedron]", "Rh": "4 Co at 2.59 Å, 4 Fe at 2.59 Å and 4 Ir at 2.76 Å [cuboctahedron]", "Ir": "4 Fe at 2.59 Å, 4 Co at 2.59 Å and 4 Rh at 2.76 Å [cuboctahedron]"}, "shortest_distances_of_other_pairs_Å": {"Fe–Fe": 3.42, "Co–Co": 3.42, "Rh–Rh": 3.42, "Ir–Ir": 3.42}, "lowest_mixture_of_other_formulas": [{"formula": "Co7Rh6", "space_group": "R-3m", "share_of_atoms": 0.286, "formation_energy_eV_per_atom": -0.029, "structure_is_from": "our own calculations"}, {"formula": "FeIr7", "space_group": "Fm-3m", "share_of_atoms": 0.286, "formation_energy_eV_per_atom": -0.071, "structure_is_from": "Alexandria"}, {"formula": "FeRh", "space_group": "Pm-3m", "share_of_atoms": 0.236, "formation_energy_eV_per_atom": -0.235, "structure_is_from": "the Materials Project"}, {"formula": "FeCo", "space_group": "Pm-3m", "share_of_atoms": 0.192, "formation_energy_eV_per_atom": -0.219, "structure_is_from": "the Materials Project"}], "energy_above_that_mixture_meV_per_atom": 67}, "structure": {"cell": {"a": 3.422, "b": 3.898, "c": 3.901}, "sites": [["Fe", "1a", 0, 0, 0], ["Co", "1g", 0, 0.5, 0.5], ["Rh", "1d", 0.5, 0, 0.5], ["Ir", "1f", 0.5, 0.5, 0]], "relaxed_in": "r²SCAN", "before_relaxation": {"source": "a calculated one from the Alexandria database", "space_group": "Pmmm", "cell": {"a": 3.629, "b": 3.76, "c": 3.766}, "sites": [["Fe", "1a", 0, 0, 0], ["Co", "1g", 0, 0.5, 0.5], ["Rh", "1d", 0.5, 0, 0.5], ["Ir", "1f", 0.5, 0.5, 0]]}}, "notes_on_the_results": {"notes": ["The formation energy is relative to ferromagnetic bcc Fe, ferromagnetic fcc Co (lower in r²SCAN than its usual form), fcc Rh and fcc Ir.", "In its magnetic order, a distortion strains the crystal by up to 0.5%, which is averaged out in the structure that is given."]}, "run_times": {"relaxation_and_ground_state": ["The learned potential PET-OMat, first guess at the structure, which DFT may not use (4 atoms): 7 s on 4 vCPUs (Intel Xeon).", "r²SCAN single point, 20 runs: from 7 s (4 atoms, 200 k-points, spin-polarised) to 53 s (8 atoms, 7×7×7 k-mesh, spin-polarised, light settings) on 4 vCPUs (AMD EPYC), summing to 6.3 min.", "r²SCAN single point, 5 runs (spin-polarised): from 12 s (16 atoms, 150 k-points, light settings) to 26 s (8 atoms, 840 k-points) on 16 vCPUs (AMD EPYC), summing to 93 s.", "r²SCAN relaxation (4 atoms, 686 k-points, spin-polarised, 9 steps): 35 s on 4 vCPUs (AMD EPYC).", "r²SCAN relaxation, 4 runs (spin-polarised): from 22 s (8 atoms, 360 k-points, 6 steps) to 50 s (8 atoms, 840 k-points, 5 steps) on 16 vCPUs (AMD EPYC), summing to 2.2 min.", "r²SCAN single point with band energies (8 atoms, 840 k-points, bands at 542 k-points, spin-polarised): 50 s on 16 vCPUs (AMD EPYC).", "r²SCAN single point with density of states (8 atoms, 200 k-points, 1,600-point k-mesh for the density of states, spin-polarised): 18 s on 16 vCPUs (AMD EPYC).", "r²SCAN+SOC single point with density of states (8 atoms, 200 k-points, 1,600-point k-mesh for the density of states): 70 s on 16 vCPUs (AMD EPYC).", "Together these used 2.1 vCPU-hours."]}}